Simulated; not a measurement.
{"formula": "SrGa2P2", "space_group": "R-3m", "property": "infrared spectrum", "method": {"name": "r²SCAN, from the harmonic vibrations at Γ and the Born charges", "program": "dft", "known_error": "In our tests of r²SCAN on 200 measured infrared and Raman lines of 41 crystals, half of the frequencies were within 1.6% and nine in ten within 7%, soft ones worst, but no intensity was compared with a measurement."}, "notes": ["By symmetry, the optical modes are 2A1g + 2Eg, seen in Raman spectra alone; and 2A2u + 2Eu, seen in infrared spectra alone.", "Only a few kinds of bond are examined in naming a mode's motion, so it may also stretch others.", "The lines are at their harmonic, transverse frequencies. Stability away from Γ wasn't calculated. Intensities are areas, averaged over directions and for a mole of the formula as it's written. A relative one has the largest as 100, and is null where symmetry forbids the line. Brackets give the direction of the field that is absorbed. Only the main shares of the kinetic energy are given."], "caution": "The crystal's structure or ground state is in some doubt; see the notes after the results.", "structure": {"cell": {"a": 3.919, "c": 25.236}, "sites": [["Sr", "3a", 0, 0, 0], ["Ga", "6c", 0, 0, 0.4518], ["P", "6c", 0, 0, 0.2523]], "relaxed_in": "r²SCAN", "starting_structure": "a calculated one, made by putting other elements into a structure from the Materials Project or the Crystallography Open Database and relaxing it with the learned potential PET-OMat"}, "values": {"infrared_active_lines": 4, "strongest_line_cm-1": 292, "its_intensity_km_per_mol": 1562, "total_intensity_km_per_mol": 2330, "highest_polar_longitudinal_frequency_cm-1": 345, "lines": [{"frequency_cm-1": 88, "symmetry": "Eg", "relative_intensity": null, "raman_active": true, "kinetic_energy": "Ga 82%, P 18%"}, {"frequency_cm-1": 111, "symmetry": "Eu (⊥ c)", "relative_intensity": 1, "raman_active": false, "kinetic_energy": "Sr 67%, Ga 30%"}, {"frequency_cm-1": 166, "symmetry": "A2u (∥ c)", "relative_intensity": 12, "raman_active": false, "kinetic_energy": "Sr 69%, Ga 25%"}, {"frequency_cm-1": 216, "symmetry": "A1g", "relative_intensity": null, "raman_active": true, "kinetic_energy": "P 52%, Ga 48%"}, {"frequency_cm-1": 257, "symmetry": "A2u (∥ c)", "relative_intensity": 36, "raman_active": false, "kinetic_energy": "P 73%, Ga 27%"}, {"frequency_cm-1": 292, "symmetry": "Eg", "relative_intensity": null, "raman_active": true, "kinetic_energy": "P 82%, Ga 18%", "motion": "stretches Ga–P"}, {"frequency_cm-1": 292, "symmetry": "Eu (⊥ c)", "relative_intensity": 100, "raman_active": false, "kinetic_energy": "P 76%, Ga 22%", "motion": "stretches Ga–P"}, {"frequency_cm-1": 318, "symmetry": "A1g", "relative_intensity": null, "raman_active": true, "kinetic_energy": "Ga 52%, P 48%"}]}, "ground_state": {"method": "r²SCAN", "program": "dft", "energy_above_hull_meV_per_atom": 12, "magnetic_order": "none"}, "notes_on_the_results": {"notes": ["The Born charges, as means over directions and each element's atoms, are 2.66 for Sr, 1.75 for Ga and −3.08 for P. A line's dipole needn't follow from the mean Born charges, since their principal values run from 2.03 to 3.91 for Sr and from 1.00 to 2.12 for Ga.", "The remaining notes are on the crystal's structure and ground state.", "The crystal lies 12 meV per atom above another structure of this formula, one built by analogy with a form of SrGa₂As₂, in space group P2/m.", "In r²SCAN, a gap as narrow as this crystal's is often half the real one, or less."]}, "run_times": {"this_property": ["r²SCAN DFPT Γ-point phonons, permittivity and Born charges with their ground state (5 atoms, 432 k-points, further k-points of its own for the field's response): 3.1 min on 4 vCPUs (Intel Xeon Platinum 8375C)."]}}